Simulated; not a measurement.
{"title": "A matched pair for the selective deposition of Ru: Ru(EtCp)(NC₄H₄), with no inhibitor, on Mo(110) and on SiO₂", "precursor": "Ru(EtCp)(NC₄H₄) [(ethylcyclopentadienyl)(pyrrolyl)ruthenium]", "co-reactant": "H₂ [hydrogen]", "series": ["Selective deposition: Ru(EtCp)(NC₄H₄) [(ethylcyclopentadienyl)(pyrrolyl)ruthenium], with no inhibitor, on two surfaces. The first is each member in turn, and the second is amorphous SiO₂ with 4.1 OH per nm²", "Selective deposition: each precursor, with no inhibitor, on two surfaces. The first is bare Mo(110), and the second is amorphous SiO₂ with 4.1 OH per nm²"], "method": "Plane-wave PAW DFT, on periodic slabs. Learned potentials quenched any glass and proposed the poses and paths, and r²SCAN+rVV10 refined the lowest, so it gives the structures, bond lengths and charges. The other functionals' energies are single points on those structures, with hybrids only where the slab has a gap. A lower pose or path may exist, and only a few sorts of first reaction were searched.", "known_errors": "Such calculations failed our test of whether they predict a measured selectivity. A kinetic rule, which we fixed beforehand, turned their energies into a call of growth on one surface, on the other, or with no selectivity. It was right for 22 of 50 published cases (44%), where always saying “no selectivity” is right for 25. Of the 25 selective cases it got 6 and had 3 backwards, and it called 9 of the other 25 selective. Where all the functionals agreed it was right for 19 of 38. On 24 further cases it got 11, as does that same guess. This tests the slabs, the energies and that rule together, and says nothing of any one energy's accuracy. The simpler comparisons of rates that are given here weren't tested themselves, and neither they nor the methods' agreement should be read as a forecast of whether or where a film grows. Each surface is one small, ideal patch, which is taken to stay as it is. A rate is that of the most reactive site that was found, however scarce, so a face with few such sites can seem as reactive as one with many. Steps, grain boundaries, dirt, later reactions, the precursor's decomposition in the gas and the growth of nuclei are left out, so a ratio of first steps' rates isn't a film's selectivity. This method's transition states missed our check against measurements: r²SCAN+rVV10 put 18 of 19, mostly of small molecules on silicon and metals, lower against the gas than experiments do, and was off by 0.38 eV on average (76% of their mean size, or 3.7 decades in a rate at 250 °C), and rev-vdW-DF2 by 0.30 eV (59%). A second check judged r²SCAN+rVV10's mean errors by pass marks that we fixed beforehand. Its measurements are mostly of small molecules, and its desorptions mostly of weakly bound ones, near 200 K. The 55 free-energy barriers to desorption from metals were 22% off, mostly too high, which passes, but is no better than guessing one value for all (rev-vdW-DF2 was 30% off, mostly too low, and misses). Without Au and Ag r²SCAN+rVV10's error is 32%, which would miss. The 31 on bare oxides and graphite were 18% off, which passes (rev-vdW-DF2 was 29% off, and misses). The 20 prefactors of desorption were 1.5 decades off, mostly too high, which only just passes, but is no better than guessing one value for all. The 16 free-energy barriers to a first reaction on metals were 26% off, mostly too low, which misses (rev-vdW-DF2 was 26% off, mostly too low, and misses). The 14 free-energy barriers to a layer's decomposition on metals were 51% off, mostly too high, which misses, and is no better than guessing one value for all (rev-vdW-DF2 was 50% off, and misses). The worst was four times too high, in a perfect layer that left its fragments no free site, and 3 more layers gave no value. The 10 chances that a precursor reacts at a collision were 4.2 decades off, too high in 8, which misses, and is no better than guessing one value for all (rev-vdW-DF2 was 4.0 decades off, too high in 8, and misses). About half of those references are our estimates from the dose that saturates a face, whereas the calculation is for its best site. The 12 chances that H₂ or CH₄ reacts at a collision with a metal were 1.6 decades off, too high in 12, which passes (rev-vdW-DF2 was 1.0 decades off, too high in 10, and passes). The 43 full layers' densities were 27% off, which misses. On metals the outcome was right for 42 of 43 molecules that react on heating, and 18 of 27 that leave whole, which misses. Another 5 of its slowest cases hadn't ended. No rate was checked for a precursor of Mo, Ru or Hf, on a native oxide, or for any precursor on a layer. The SiO₂ slab isn't in its lowest form. The values here count from the slab as it was prepared, unless they say otherwise.", "definitions": "Energies are electronic ones, in eV, with no zero-point term. A binding energy, a top and a reaction energy count from the surface and the molecule apart, and are negative where they lie lower. A reaction's top is its highest saddle, or what stands in for one, and its products may lie higher still. Its barrier is that top above the whole molecule's bound state, as it's given. No barrier was searched between that state and the gas or a path's start, so the desorption barrier is taken as the binding's size. A reaction's values are those of the site where its path was followed, and its product may lie lower at another. A table of the fastest reaction's rates takes each method's own fastest at each temperature. A star marks what is bound to the surface, and ·H a molecule or ligand that has taken up a hydrogen.", "rates": {"about": "Rates are by transition-state theory, from each named method's energies on r²SCAN+rVV10's structures, with a value for each temperature. The spread is the range of the methods' logarithms. rev-vdW-DF2 and optB88-vdW are close kin, so their agreement shows little. Gases are ideal, with their translation, rigid rotation, symmetry number and spin. Calculated vibrations are r²SCAN+rVV10's harmonic ones, of the whole molecule and of the surface's light atoms that it engages. A small imaginary one counts as real, and any under 50 cm⁻¹ is raised to that. Estimated vibrations come from a rule of ours, which turns a gas's rigid motions into soft vibrations and is fitted to calculated ones, so their prefactors are only typical ones. On 919 calculated states, most of them outside that fit, it misses the free energy's thermal part by 12% on average (about 13-fold in a rate at 280 °C), and by far more with bulky ligands, so it's shifted to match a like calculated state where there is one. Where H₂ meets a precursor's fragment, the estimate for a top or an added product is instead the median of the like calculated ones, which misses those by 7% on average. Every site is taken to cover 0.2 nm², to match the calculated one, to ignore its neighbours and to trap each molecule that strikes it while it's empty. Desorption follows from that by detailed balance. “At once” marks a constant over kT/h, about 10¹³ s⁻¹, where this theory fails and no spread is given. A reaction's rate is how fast an unreacted site is converted for good, if that were its only reaction. A product can fall back until its by-product leaves, or until a further step uses it up, which is assumed to take a second. Only the time that a site spends unreacted is counted, so a rate can exceed that step's. An H atom that splits off an arriving molecule on a metal is assumed not to return. The rate includes the wait for a molecule, so it can't exceed the collisions, and methods that all reach that limit may still differ on the barrier. Tunnelling, other conformers and a weakly bound molecule's free gliding are left out, so the spread isn't the whole error. These are single steps on an ideal face, and not rates of growth.", "celsius": [150, 250, 350], "pressures_Pa": {"precursor": 10, "co-reactant": 100}}, "surfaces": {"Mo(110)": {"is": "bare Mo(110)", "work_function_eV": {"r²SCAN+rVV10": 4.74}}, "SiO₂": {"is": "amorphous SiO₂ with 4.1 OH per nm²", "note": "This is one patch of 1.5 nm² of one glass, whose sites differ from each other and from other patches'. It has strained small rings, and hollows about 5 Å deep.", "slab's_band_edges_from_the_vacuum_eV": {"r²SCAN+rVV10": {"highest_filled": -8.15, "lowest_empty": -1.93}, "HSE06-D3(BJ)": {"highest_filled": -9.09, "lowest_empty": -1.75}}}}, "precursor_on_the_clean_surfaces": {"Mo(110)": {"cell": "1.12 nm², 64 atoms before the gas, 3×3 k-points and 510 eV", "doubts": ["Some of these results are doubtful; see the notes after them."], "whole_molecule": {"held_by": "4 bonds between its Ru and the face's Mo, 2 bonds between its N and the face's Mo, 6 bonds between its C and the face's Mo and 1 bond between its H and the face's Mo", "shortest_distances_Å": {"its Ru to the face's Mo": 2.33, "its N to the face's Mo": 2.16, "its C to the face's Mo": 2.31}, "its_most_stretched_bond": "Ru–C, by 67%", "bader_charge_of_the_bound_molecule_e": -1.72, "binding_energy_eV": {"r²SCAN+rVV10": -4.46, "rev-vdW-DF2": -4.16, "optB88-vdW": -4.12, "spread": "0.34 eV (8%)"}, "vibrations": "calculated", "desorption": {"log10_prefactor_per_second_at_250_C": 18.1, "log10_rate_constant_per_second": {"r²SCAN+rVV10": [-36.1, -25.7, -18.7], "rev-vdW-DF2": [-32.5, -22.8, -16.3], "optB88-vdW": [-32.1, -22.5, -16.0], "spread": [4.0, 3.2, 2.7]}}}, "fastest_reaction_by_r²SCAN+rVV10_at_250_C": {"equation": "Ru(EtCp)(NC₄H₄) → C₁₁H₁₂NRu* + H*, by C–H scission", "doubts": ["Some of these results are doubtful; see the notes after them."], "sort": "scission of one of its C–H bonds", "lengths_at_its_top_Å": {"C–H, parting": 1.52}, "bader_charge_of_the_gas's_atoms_at_its_end_e": -2.48, "reaction_energy_eV": {"r²SCAN+rVV10": -5.29, "rev-vdW-DF2": -4.9, "optB88-vdW": -4.89, "spread": "0.40 eV (8%)"}, "vibrations": "calculated and estimated", "log10_prefactor_per_second_at_250_C": 12.5, "notes_on_the_results": {"doubts": ["Its reaction energy is that of a lower form of the product, to which no way was calculated."]}}, "log10_rate_of_the_fastest_reaction_per_site_per_second": {"r²SCAN+rVV10": [4.2, 4.2, 4.1], "rev-vdW-DF2": [4.2, 4.2, 4.1], "optB88-vdW": [4.2, 4.2, 4.1], "spread": [0.0, 0.0, 0.0]}, "other_reactions": [{"equation": "Ru(EtCp)(NC₄H₄) → Ru(EtCp)* + NC₄H₄*", "doubts": ["Some of these results are doubtful; see the notes after them."], "r²SCAN+rVV10": {"reaction_energy_eV": -4.67}, "notes_on_the_results": {"doubts": ["At 250 °C its product mostly falls back.", "One of its bonds parts where no saddle was located, so its saddle is that of another stage.", "Its reaction energy is that of a lower form of the product, to which no way was calculated."]}}], "notes_on_the_results": {"doubts": ["The bound molecule has a bond far longer than in the gas (Ru–C, by 67%), so it's only loosely called whole. Its binding, and the barriers that count from it, are those of a molecule that has already opened or partly come apart."]}}, "SiO₂": {"cell": "1.45 nm², 101 atoms before the gas, 1×1 k-points and 540 eV", "whole_molecule": {"held_by": "2 hydrogen bonds between its N and the face's H", "shortest_distances_Å": {"its N to the face's H": 1.61}, "bader_charge_of_the_bound_molecule_e": 0.1, "binding_energy_eV": {"r²SCAN+rVV10": -1.49, "rev-vdW-DF2": -1.44, "optB88-vdW": -1.76, "HSE06-D3(BJ)": -1.63, "ωB97M-V": -1.49, "spread": "0.32 eV (21%)"}, "vibrations": "calculated", "desorption": {"log10_prefactor_per_second_at_250_C": 18.8, "log10_rate_constant_per_second": {"r²SCAN+rVV10": [2.0, 5.2, 7.4], "rev-vdW-DF2": [2.6, 5.7, 7.8], "optB88-vdW": [-1.1, 2.7, 5.3], "HSE06-D3(BJ)": [0.4, 3.9, 6.3], "ωB97M-V": [2.0, 5.3, 7.4], "spread": [3.7, 3.0, 2.5]}}}, "fastest_reaction_by_r²SCAN+rVV10_at_250_C": {"equation": "O–H* + Ru(EtCp)(NC₄H₄) → O–Ru(EtCp)* + pyrrole", "doubts": ["Its rate, and any one energy for its whole equation, let the by-product leave as the product takes its settled form, which has more bonds to the face. No barrier to that was searched for, so the rate is an upper limit."], "sort": "exchange of its NC₄H₄ with the face's O–H", "lengths_at_its_top_Å": {"O–H, parting": 1.65, "H–N, forming": 1.05, "Ru–O, forming": 2.64}, "reaction_energy_with_the_by_product_in_the_gas_eV": {"r²SCAN+rVV10": 0.42, "rev-vdW-DF2": 0.45, "optB88-vdW": 0.11, "HSE06-D3(BJ)": 0.37, "ωB97M-V": 0.42, "spread": "0.34 eV (81%)"}, "vibrations": "calculated", "log10_prefactor_per_second_at_250_C": 12.6, "notes_on_the_results": {"doubts": ["A path with a saddle 0.73 eV lower was passed over, for its poorer product or its other stages."]}}, "log10_rate_of_the_fastest_reaction_per_site_per_second": {"r²SCAN+rVV10": [-3.6, -0.5, 0.1], "rev-vdW-DF2": [-3.3, -0.7, -0.1], "optB88-vdW": [-3.1, 1.0, 2.6], "HSE06-D3(BJ)": [-4.6, -0.4, 0.3], "ωB97M-V": [-3.5, -0.5, -0.2], "spread": [1.5, 1.7, 2.8]}, "other_reactions": [{"equation": "O–H* + Ru(EtCp)(NC₄H₄) → O–Ru(NC₄H₄)* + EtCpH", "doubts": ["Its rate, and any one energy for its whole equation, let the by-product leave as the product takes its settled form, which has more bonds to the face. No barrier to that was searched for, so the rate is an upper limit.", "Some of these results are doubtful; see the notes after them."], "r²SCAN+rVV10": {"reaction_energy_with_the_by_product_in_the_gas_eV": 1.74}, "notes_on_the_results": {"doubts": ["Another proposed path, which might be lower, came to nothing in DFT."]}}]}}, "co_reactant_on_the_clean_surface": {"Mo(110)": {"cell": "1.12 nm², 64 atoms before the gas, 3×3 k-points and 510 eV", "whole_molecule": {"held_by": "2 bonds between its H and the face's Mo", "shortest_distances_Å": {"its H to the face's Mo": 1.88}, "its_most_stretched_bond": "H–H, by 17%", "bader_charge_of_the_bound_molecule_e": -0.17, "binding_energy_eV": {"r²SCAN+rVV10": -0.5, "rev-vdW-DF2": -0.4, "optB88-vdW": -0.35, "spread": "0.15 eV (30%)"}, "vibrations": "calculated", "desorption": {"log10_prefactor_per_second_at_250_C": 14.5, "log10_rate_constant_per_second": {"r²SCAN+rVV10": [9.2, 10.2, 10.9], "rev-vdW-DF2": [10.3, 11.1, 11.7], "optB88-vdW": [10.9, 11.6, 12.1], "spread": [1.7, 1.4, 1.2]}}}, "fastest_reaction_by_r²SCAN+rVV10_at_250_C": {"equation": "H₂ → H* + H*", "sort": "scission of its H–H bond", "lengths_at_its_top_Å": {"H–H, parting": 1.06}, "bader_charge_of_the_gas's_atoms_at_its_end_e": -0.98, "barrier_eV": {"r²SCAN+rVV10": 0.05, "rev-vdW-DF2": 0.07, "optB88-vdW": 0.08, "spread": "0.03 eV"}, "top_eV": {"r²SCAN+rVV10": -0.45, "rev-vdW-DF2": -0.34, "optB88-vdW": -0.27, "spread": "0.18 eV (40%)"}, "reaction_energy_eV": {"r²SCAN+rVV10": -1.62, "rev-vdW-DF2": -1.41, "optB88-vdW": -1.33, "spread": "0.29 eV (18%)"}, "vibrations": "calculated"}, "log10_rate_of_the_fastest_reaction_per_site_per_second": {"r²SCAN+rVV10": [6.3, 6.2, 6.2], "rev-vdW-DF2": [6.3, 6.2, 6.1], "optB88-vdW": [6.2, 6.2, 6.1], "spread": [0.1, 0.0, 0.1]}}}, "comparison": {"about": "These are calculated steps on ideal slabs, and no forecast of whether or where a film grows, even where the methods agree. A rule that we built on such steps called 22 of 50 published cases of selective deposition rightly (44%), where always saying “no selectivity” gets 25. What follows comes from the same states as the rates above. The precursor's uptake is how often an empty site gains it for at least a second. Where the bound molecule stays that long, every collision is assumed to count, less any that a calculated saddle before that state turns back. Otherwise it's the collisions times the chance of its likeliest reaction that leaves its central atom there. It has a range where a product can fall back or carry that atom off, or where the whole molecule, if it ignored its neighbours, would fill most sites but leaves within a second, as the further step that uses that state up takes a second or no time. Where r²SCAN+rVV10 has a by-product leave within that second, its calculated exit is the further step, and gives no range.", "log10_of_the_precursor's_uptake_on_Mo(110)_over_that_on_SiO₂": {"r²SCAN+rVV10": ["0.0 to 5.6", 4.6, 4.0], "rev-vdW-DF2": ["0.0 to 5.9", 4.8, 4.2], "optB88-vdW": [0.0, "0.0 to 1.6", 1.5], "spread": [5.9, 4.8, 2.7]}, "at_250_C": "By r²SCAN+rVV10, on Mo(110) the precursor binds by 4.5 eV and stays, and is assumed to be taken up at every collision, which is an upper limit, as any barrier on its way in is left out. On Mo(110) its bound state already has a bond far longer than in the gas, and so is partly reacted. On SiO₂ the precursor is taken up by reacting (O–H* + Ru(EtCp)(NC₄H₄) → O–Ru(EtCp)* + pyrrole), at about 10^0 s⁻¹. On SiO₂ part of that reaction's way has no calculated top, so the rate may be too high. On SiO₂ that reaction may have an easier way than the one that is given, so the rate may be too low. Its calculated uptake is at least tenfold faster on Mo(110) by r²SCAN+rVV10 and rev-vdW-DF2, but left undecided between the two by optB88-vdW. It's over 1 s⁻¹ on both by optB88-vdW."}, "run_times": {"about": "Measured hours of all the calculations that this pair draws on, most of which other records share. A card is a GPU.", "programs": ["dft", "dft", "PET-MAD-S 1.6.0", "dft-python", "simple-dftd3 1.7"], "r²SCAN+rVV10": {"core_hours": 824.71}, "rev-vdW-DF2": {"core_hours": 40.29}, "optB88-vdW": {"core_hours": 50.52}, "HSE06-D3(BJ)": {"core_hours": 53.7}, "ωB97M-V": {"core_hours": 298.14, "card_hours": 0.01}, "searches, and other runs": {"core_hours": 329.87, "card_hours": 0.15}}}